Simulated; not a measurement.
{"formula": "Rb3Nb2AsSe11", "space_group": "Cc", "property": "the gap and the moments in HISS, a hybrid with two range separations", "method": {"name": "a middle-range hybrid, starting from the crystal as relaxed in r²SCAN+rVV10", "program": "dft", "run_in": "HISS", "in_general": "HISS has exact exchange only at middle range (Lucero et al., 2012). Spin–orbit coupling and zero-point motion are left out. Allowing for those, in our tests it usually beat HSE06 in main-group semiconductors above 1.5 eV (tetrahedral ones mostly within 0.3), copper and silver halides, and wide-gap ionic crystals, though there it stays too narrow. Narrower gaps were too wide, and transition-metal oxides' by up to 3 eV. The DFT code gives the levels and the moments, and our own scripts find the band edges among them.", "caveats": ["The authors of HISS fitted its three parameters partly to the band gaps of a small set of solids, and this crystal may have been among them."]}, "notes": ["The DFT code calculated the crystal as relaxed in r²SCAN+rVV10, with no atom moved, in HISS, which has exact exchange only at middle range, on PBE: at most 36%, where two electrons are 0.8 Å apart, and none where they meet or are far apart."], "values": {"band_gap_by_HISS_in_eV": 2.24, "excess_of_the_least_direct_gap_over_the_band_gap_by_HISS_in_eV": 0.07}, "structure": {"cell": {"a": 15.099, "b": 13.216, "c": 10.045, "beta": 99.97}, "sites": [["Rb", "4a", 0, 0.0676, 0], ["Rb", "4a", 0.1114, 0.4211, 0.7562], ["Rb", "4a", 0.2482, 0.0783, 0.6703], ["Nb", "4a", 0.1993, 0.2283, 0.2735], ["Nb", "4a", 0.3822, 0.2957, 0.0871], ["As", "4a", 0.4641, 0.1577, 0.8219], ["Se", "4a", 0.0334, 0.168, 0.6738], ["Se", "4a", 0.0882, 0.3101, 0.0775], ["Se", "4a", 0.1176, 0.343, 0.4311], ["Se", "4a", 0.1298, 0.0792, 0.3315], ["Se", "4a", 0.2028, 0.2056, 0.0145], ["Se", "4a", 0.296, 0.4635, 0.0263], ["Se", "4a", 0.3052, 0.4059, 0.2493], ["Se", "4a", 0.3307, 0.2514, 0.4792], ["Se", "4a", 0.3679, 0.1613, 0.2927], ["Se", "4a", 0.3948, 0.3198, 0.8294], ["Se", "4a", 0.3943, 0.1, 0.0102]], "relaxed_in": "r²SCAN+rVV10", "starting_structure": "a measured one from the Crystallography Open Database"}, "notes_on_the_results": {"notes": ["Band gap (HISS): 2.24 eV, indirect, from Γ to a point near k = (0.88, 0.06, −0.54). The least direct gap is 2.32 eV, at a point near k = (0.67, 0, 0.42). r²SCAN+rVV10's own gap is 1.43 eV, and its least direct gap is 1.50 eV. Here k is in the reciprocal axes of the conventional cell."]}, "run_times": {"this_calculation": ["HISS single point with band energies (34 atoms, 8 k-points, bands at 5 k-points): 7.0 min on 32 vCPUs (AMD EPYC)."]}}